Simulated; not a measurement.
{"formula": "CrNi6Zn3", "space_group": "P2_1/m", "property": "orbital make-up of the electronic states", "method": {"name": "r²SCAN, with Löwdin's projections of the states", "program": "our DFT code", "known_error": "In our tests on 61 crystals, our DFT code and VASP agreed within 0.05 eV on a centre and 1 point on a share nine times in ten, but another choice of orbitals often changes a share by 10 to 60% of itself, and typically moves a centre by 0.1 eV, or by 0.3 for an early metal's d and 0.7 for a metal's p."}, "notes": ["Our DFT code projects the states on free atoms' orbitals, made orthogonal by Löwdin's method, and our own script averages over energy, so counts and shares are approximate.", "A shell's centre is the mean energy of the middle 80% of its filled states, over all its element's atoms, and its marks are the means around their 10% and 90% points. Its count includes its share of the bonds, so a formally empty shell has one too.", "In our tests against measurement (in arXiv:1505.05245 and arXiv:2007.11150), r²SCAN put the d states of Zn and Cd 1.6 to 3.2 eV too high.", "Energies are from the Fermi level, and states are counted down to −12 eV, or −17 for Cr 3d and Zn 3d. A shell may have gaps between its marks, so its centre is a mean and needn't be a level. Weight in a distant band can pull a mark far out, and the centre too.", "Densities of states are of both spins, and are converged to about 5%, except beside narrow peaks and in dips. Those at the Fermi level are averaged over about 0.1 eV, so beside a steep edge they take in its tail.", "The rest of the states lies in shells that aren't named, such as most elements' outer s, or in no orbital, as between the atoms. Most metals' empty p shells aren't projected on, so their neighbours' counts and shares take in part of that weight.", "The remaining notes are on the crystal's structure and ground state.", "r²SCAN puts the magnetic metals Cr, Fe and Co too low in energy beside many of their compounds, so one that has been made can seem unstable, most of all where that element is among its competing phases.", "r²SCAN can give a metal moments that are too large, or that the real one lacks, and can choose the wrong order."], "caution": "The crystal's structure or ground state is in some doubt; see the notes after the results.", "values": {"filled_shells": {"Cr 3d": {"electrons_per_atom": 5.1, "centre_eV": -2.21, "lower_mark_eV": -4.1, "upper_mark_eV": -0.4}, "Ni 3d": {"electrons_per_atom": 8.9, "centre_eV": -1.9, "lower_mark_eV": -3.6, "upper_mark_eV": -0.7}, "Zn 3d": {"electrons_per_atom": 10.0, "centre_eV": -7.46, "lower_mark_eV": -8.0, "upper_mark_eV": -6.8}}, "states_at_the_fermi_level_per_eV_per_atom": 0.78, "mean_states_per_eV_per_atom_in_ranges_from_the_fermi_level": {"−1.5 to 0 eV": 1.65, "−0.3 to 0 eV": 0.71, "0 to 0.3 eV": 0.72, "0 to 1.5 eV": 0.46}, "shares_at_the_fermi_level_percent": {"Ni 3d": 73, "Cr 3d": 15, "the rest": 12}, "states_at_the_fermi_level_per_eV_per_atom_of_its_element": {"Cr 3d": 1.16, "Ni 3d": 0.95, "Zn 3d": 0.011}}, "structure": {"cell": {"a": 7.723, "b": 3.654, "c": 8.071, "beta": 93.37}, "sites": [["Cr", "2e", 0.0508, 0.25, 0.3991], ["Ni", "2e", 0.15, 0.25, 0.7044], ["Ni", "2e", 0.3497, 0.25, 0.303], ["Ni", "2e", 0.5505, 0.25, 0.8971], ["Ni", "2e", 0.7484, 0.25, 0.4991], ["Ni", "2e", 0.8507, 0.25, 0.7946], ["Ni", "2e", 0.9513, 0.25, 0.0966], ["Zn", "2e", 0.2483, 0.25, 0.0106], ["Zn", "2e", 0.4491, 0.25, 0.6016], ["Zn", "2e", 0.6512, 0.25, 0.1952]], "relaxed_in": "r²SCAN", "starting_structure": "a calculated one from the Alexandria database"}, "ground_state": {"method": "r²SCAN", "program": "our DFT code", "energy_above_hull_meV_per_atom": 34, "magnetic_order": "antiferromagnetic"}, "notes_on_the_results": {"notes": ["Within 1.5 eV of the Fermi level the density of states, per eV and atom and averaged over about 0.1 eV, is highest (2.44) at −1.20 eV. Within 1.5 eV of the Fermi level it is lowest (0.35) at +1.30 eV.", "The remaining notes are on the crystal's structure and ground state.", "The crystal's relaxation moved far from the starting structure."]}, "run_times": {"this_property": ["Our DFT code, r²SCAN single point with density of states (40 atoms, 120 k-points, 648-point k-mesh for the density of states, spin-polarised): 11 min on 16 vCPUs (AMD EPYC)."]}}